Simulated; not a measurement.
{"formula": "ZrCo2", "space_group": "Fd-3m", "property": "optical response and colour of a metal", "method": {"name": "r²SCAN", "program": "dft", "known_error": "In our tests on 21 metals, its reflectance near 633 nm missed the measured one by 4 percentage points in the median, but by 19 to 28 in copper, TiN and AuAl₂, and in an earlier test by 38 in VN."}, "notes": ["The spectrum is that of independent particles, without local fields or spin–orbit coupling. The free electrons' damping isn't calculated, but taken as 0.1 eV. The transitions between bands are smeared by 0.1 eV, and their lifetimes, which would smooth peaks and dips, are left out.", "A reflectance is a flat surface's at normal incidence, and the colour is that of its mirror reflection in daylight. They and ε are means over polarisations. The film is free-standing and has that mean ε, and the sunlight is AM1.5G. The sphere is far smaller than the wavelength, and a value for a range is a mean over photon energy. The dip is the lowest clear local minimum from 390 to 750 nm, and its place is only rough.", "These are the figures of the magnetic order that is given, and can change much with that order. The plasma energy and colour can be far off if the moments are false.", "The lowest plasmon is taken as the first energy at which ε₁ rises through zero with an ε₂ under 2, or under 5 if that zero is sharp. The strongest peak of energy loss can lie far higher. Over 8 eV ε₁ often grazes zero, so the plasmon can be many eV wide, and another zero could have counted. Its energy hasn't been tested against measurement.", "The remaining notes are on the crystal's structure and ground state.", "r²SCAN puts the magnetic metals Cr, Fe and Co too low in energy beside many of their compounds, so one that has been made can seem unstable, most of all where that element is among its competing phases.", "r²SCAN can give a metal moments that are too large, or that the real one lacks, and can choose the wrong order."], "structure": {"origin_choice": 2, "cell": {"a": 6.946}, "sites": [["Zr", "8a", 0.125, 0.125, 0.125], ["Co", "16d", 0.5, 0.5, 0.5]], "relaxed_in": "r²SCAN", "starting_structure": "a measured one from the Crystallography Open Database"}, "values": {"unscreened_plasma_energy_of_free_electrons_eV": 3.24, "lowest_plasmon_eV": 16.22, "interband_onset_eV": null, "reflectance_percent": {"450 nm": 60, "550 nm": 59, "633 nm": 62, "650 nm": 62}, "permittivity_at_633_nm": {"ε1": -2.1, "ε2": 31}, "dip_in_reflectance": {"wavelength_nm": 470, "reflectance_percent": 58}, "interband_ε2": {"0.5 eV": 53, "0.75 eV": 56, "1 eV": 51, "1.25 eV": 48, "1.5 eV": 37, "2 eV": 30, "3 eV": 20, "5 eV": 8.5}, "plasmonic_quality_−ε1/ε2_at_633_nm": 0.07, "colour_CIELAB": {"L*": 81, "a*": 1, "b*": -1, "C*": 2}, "sunlight_absorbed_by_an_opaque_piece_percent": 38, "daylight_through_a_10_nm_film_percent": 15, "absorption_of_a_small_sphere_in_water_um2_per_um3": {"400 to 700 nm": 10, "700 to 1350 nm": 3.4}, "mean_interband_ε2_from_800_to_2500_nm": 50}, "ground_state": {"method": "r²SCAN", "program": "dft", "energy_above_hull_meV_per_atom": 34, "magnetic_order": "ferromagnetic"}, "notes_on_the_results": {"notes": ["The mean ε₁ first rises through zero at 0.42 eV, but with an ε₂ of 66 that is too damped to count as a plasmon. The lowest zero that is sharp, or has little loss, is the plasmon at 16.22 eV.", "The mean ε₂ of the transitions between bands is already over 1 at 0.3 eV, the lowest energy that is looked at, so no onset is given. A clear window, in which it stays under 1 just above the plasmon, is looked for only where the plasmon lies under 5 eV.", "The absorption of a small sphere of it in water has no strong, clear peak between 0.5 and 5 eV, but rises to 61 μm² per μm³ by 5 eV. The sphere's plasmon needs ε₁ near −3.5 and a small ε₂."]}, "run_times": {"this_property": ["r²SCAN single point with independent-particle optics (6 atoms, 1,024 k-points, 57 empty bands, spin-polarised): 3.3 min on 4 vCPUs (AMD EPYC)."]}}